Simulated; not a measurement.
{"title": "Selective deposition: Hf(MeCp)₂Me(OMe) [methoxo(methyl)bis(methylcyclopentadienyl)hafnium] on a layer of the inhibitor Si(nPr)(OMe)₃ [trimethoxy(propyl)silane] on bare Ru(0001)", "layer": {"each_molecule_binds_by": "Si(nPr)(OMe)₃ → SiC₆H₁₅O₃* + ½ H₂", "molecules_in_the_full_cell": 3, "molecules_per_nm2": 1.9, "note": "The layer is taken as given here, whether or not it would form and last at a process's temperature."}, "notation": "A star marks what is bound to the surface, and an inhibitor's group is written as its formula in square brackets.", "series": [{"series": "Selective deposition: Hf(MeCp)₂Me(OMe) [methoxo(methyl)bis(methylcyclopentadienyl)hafnium] on a layer of Si(nPr)(OMe)₃ [trimethoxy(propyl)silane] on each surface", "what_changes": "the surface"}, {"series": "Selective deposition: each precursor on a layer of Si(nPr)(OMe)₃ [trimethoxy(propyl)silane] on bare Ru(0001)", "what_changes": "the precursor"}, {"series": "Selective deposition: Hf(MeCp)₂Me(OMe) [methoxo(methyl)bis(methylcyclopentadienyl)hafnium] on a layer of each inhibitor on bare Ru(0001)", "what_changes": "the inhibitor"}], "method": {"slab": "The slab was cut from the bulk crystal, with 4 atomic layers. The lowest 2 are held at the bulk's places. Its pattern was then repeated in a wider cell. Learned potentials proposed the layer's packing. For this record DFT relaxed all but the 50 held atoms of the slab's 175 (Ru₁₀₀Si₃C₁₈H₄₅O₉), in a periodic cell of 13.49 by 13.49 Å at 120° (1.57 nm²) that is 30 Å high. Those atoms and that height are the full layer's.", "dft": "Plane-wave PAW DFT, with a cutoff of 540 eV (around which the plane waves fade out), a 2×2 mesh of k-points shifted from Γ by 0.5 and 0.5 of a step, Gaussian smearing of 0.2 eV and a dipole correction. Each gas is one molecule in a box, at the same cutoff. Structures were converged on r²SCAN+rVV10's own forces, to 0.05 eV/Å, or at worst 0.1, unless a doubt says otherwise, by our optimiser, in which a learned potential only chooses the next point. Each energy is then a single point with a search for lower electronic states, magnetic ones included. The values in optB88-vdW and rev-vdW-DF2 are such single points on r²SCAN+rVV10's structures, and not those methods' own minima or saddles.", "search": "The structures were proposed by the potential PET-MAD (PET-MAD-S 1.6, learned from r²SCAN without spin), with D3(BJ) added. For binding, the whole precursor was dropped on the layer from up to 28 starts, and the lowest were briefly annealed with the layer. A reaction's own start counts as bound too, unless the potential's way in to it has a hump that would hinder it. A lower start behind such a hump is noted, or listed as a reaction if it binds by over 1.8 eV. Each search's energies count from the lowest, in DFT, of a few forms of the layer alone, among them any lower one that it had itself made. These reactions were searched, unless a note says otherwise: the sort that is fastest on the clean face and up to two others, at the roomiest places that the layer leaves, and the likeliest of a few sorts of attack on the inhibitor. For each, the precursor was lowered into the layer from up to 28 starts, held with its bonds half made, and annealed. The lowest structures were climbed to saddles, or scanned along those bonds. Where the top was low, the precursor was also drawn back out by stages, to look for a higher point on its way in. DFT then converged the best path's top and its products, but didn't follow the path between them. A saddle has a negative curvature in DFT along the reacting bonds, and may have soft unstable motions besides. Where none was reached, the top is a structure that springs held, without the springs' energy, which can lie above or below the true saddle. Where the way in has a top too, the values are for the one whose free energy at 500 K is estimated to be higher, and each rate takes whichever is higher by its own method and temperature. A second learned potential also annealed some of the best structures, and its structure is used where DFT found that clearly lower. A lower pose or path, or another reaction altogether, may exist.", "states": "All of these are r²SCAN+rVV10's, unless a key names another method. An atom's number is its place in the cell, and a bonded neighbour is any atom within about 1.3 times the sum of the covalent radii, which at a saddle can be a mere contact. Energies count from the surface before the step, with any arriving gas far away. Atoms' moments are Hirshfeld's. The dipole is the whole cell's, and is positive where its positive end is on top. The room above a site is the mean distance to the inhibitors' nearest heavy atom from points 1.5, 3 and 4.5 Å above it, each counted up to 6 Å. Positions are those of the precursor and the atoms that hold it, with the vacuum along +z.", "rates": "Rates are by transition-state theory, from each named method's energies on r²SCAN+rVV10's structures, with a value for each temperature. The spread is the range of the methods' logarithms. rev-vdW-DF2 and optB88-vdW are close kin, so their agreement shows little. Gases are ideal, with their translation, rigid rotation, symmetry number and spin. Estimated vibrations come from a rule of ours, which turns a gas's rigid motions into soft vibrations and is fitted to calculated ones, so their prefactors are only typical ones. On 919 calculated states, most of them outside that fit, it misses the free energy's thermal part by 12% on average (about 13-fold in a rate at 280 °C), and by far more with bulky ligands, so it's shifted to match a like calculated state where there is one. For a bulky precursor that is bonded or reacting on an insulator's layer, that shift instead comes from fits of ours to how tightly its structure is held, made on about 4,000 calculated states. With each face left out in turn, they miss those states' thermal part by 5% on average (about threefold in a rate at 250 °C). They're less sure in the most crowded states, and at a top that is no saddle. On a conductor's layer the same fits are used, and are less sure, since they were made on insulators. They're corrected there by half of their mean miss on the clean face, for that precursor or else for others. Every site is taken to cover 0.2 nm², to match the calculated one, to ignore its neighbours and to trap each molecule that strikes it while it's empty. Desorption follows from that by detailed balance. “At once” marks a constant over kT/h, about 10¹³ s⁻¹, where this theory fails and no spread is given. A reaction's rate is how fast an unreacted site is converted for good, if that were its only reaction. A product can fall back until its by-product leaves, or until a further step uses it up, which is assumed to take a second. Only the time that a site spends unreacted is counted, so a rate can exceed that step's. An H atom that splits off an arriving molecule on a metal is assumed not to return. The rate includes the wait for a molecule, so it can't exceed the collisions, and methods that all reach that limit may still differ on the barrier. Tunnelling, other conformers and a weakly bound molecule's free gliding are left out, so the spread isn't the whole error. These are single steps on an ideal face, and not rates of growth."}, "known_errors": ["This method's transition states missed our check against measurements: r²SCAN+rVV10 put 18 of 19, mostly of small molecules on silicon and metals, lower against the gas than experiments do, and was off by 0.38 eV on average (76% of their mean size, or 3.7 decades in a rate at 250 °C), and rev-vdW-DF2 by 0.30 eV (59%). A second check judged r²SCAN+rVV10's mean errors by pass marks that we fixed beforehand. Its measurements are mostly of small molecules, and its desorptions mostly of weakly bound ones, near 200 K. The 55 free-energy barriers to desorption from metals were 22% off, mostly too high, which passes, but is no better than guessing one value for all (rev-vdW-DF2 was 30% off, mostly too low, and misses). Without Au and Ag r²SCAN+rVV10's error is 32%, which would miss. The 31 on bare oxides and graphite were 18% off, which passes (rev-vdW-DF2 was 29% off, and misses). The 20 prefactors of desorption were 1.5 decades off, mostly too high, which only just passes, but is no better than guessing one value for all. The 16 free-energy barriers to a first reaction on metals were 26% off, mostly too low, which misses (rev-vdW-DF2 was 26% off, mostly too low, and misses). The 14 free-energy barriers to a layer's decomposition on metals were 51% off, mostly too high, which misses, and is no better than guessing one value for all (rev-vdW-DF2 was 50% off, and misses). The worst was four times too high, in a perfect layer that left its fragments no free site, and 3 more layers gave no value. The 10 chances that a precursor reacts at a collision were 4.2 decades off, too high in 8, which misses, and is no better than guessing one value for all (rev-vdW-DF2 was 4.0 decades off, too high in 8, and misses). About half of those references are our estimates from the dose that saturates a face, whereas the calculation is for its best site. The 12 chances that H₂ or CH₄ reacts at a collision with a metal were 1.6 decades off, too high in 12, which passes (rev-vdW-DF2 was 1.0 decades off, too high in 10, and passes). The 43 full layers' densities were 27% off, which misses. On metals the outcome was right for 42 of 43 molecules that react on heating, and 18 of 27 that leave whole, which misses. Another 5 of its slowest cases hadn't ended. No rate was checked for a precursor of Mo, Ru or Hf, on a native oxide, or for any precursor on a layer.", "The layer is one packing in a small periodic cell, on an ideal slab, and a missing molecule repeats in every cell. A real layer has a range of gaps, and boundaries and dirt, and can spread aside to make room. A co-reactant can also change it, as by hydrolysing a silane's remaining ligands. So these numbers don't say whether a real film grows. No barrier in a layer has been checked against a measurement.", "Forty cases on layers were searched again, from another seed and with twice the effort. In r²SCAN+rVV10, 76 bound states moved by 0.06 eV on average (5% of the binding), and three were lower by 0.2 to 0.9 eV. 126 reactions' tops moved by 0.15 eV (13% of their mean distance from the gas's level): 12 were lower by 0.2 to 1.3 eV, and 14 higher by 0.2 to 1.0. So the fastest rate at 250 °C moved over a hundredfold on 17 of 75 faces. Both searches share their potentials and their rules for sites, and can miss the same path.", "Outside the rates, energies are electronic ones, extrapolated to no smearing, with no zero-point, thermal or entropy terms and no spin–orbit coupling. They hold for this slab and coverage, and the slab's size wasn't varied for this case.", "These are calculated steps on ideal slabs, and no forecast of whether or where a film grows, even where the methods agree. A rule that we built on such steps called 22 of 50 published cases of selective deposition rightly (44%), where always saying “no selectivity” gets 25."], "on_the_full_layer": {"the_layer_alone": {"room_above_the_roomiest_site_Å": 2.7, "work_function_eV": 2.79, "dipole_e_Å": 2.05}, "binding": {"value": {"quantity": "adsorption energy of the whole precursor, which is negative where it binds", "eV": {"r²SCAN+rVV10": -0.81, "optB88-vdW": -1.0, "rev-vdW-DF2": -0.67}, "agreement": "The slab's 3 methods with dispersion agree on the sign, and span 0.33 eV, or 41% of r²SCAN+rVV10's value."}, "held_by": "no bond or hydrogen bond, going by distances", "shortest_distances_Å": {"its H to an inhibitor's H": 2.16}, "height_of_its_Hf_above_the_undisturbed_layer's_highest_heavy_atom_Å": 2.2, "bader_charge_of_the_bound_molecule_e": 0.0}, "reactions": [{"sort": "scission of one of its C–H bonds", "equation": "Hf(MeCp)₂Me(OMe) → C₁₄H₁₉HfO* + H*, by C–H scission", "outcome": "DFT converged a saddle, which in the learned potential leads from the whole precursor to the products. On the way in between the inhibitors, the potential found no hump that lay above both its own top of the reaction and a level 1.1 eV under the gas.", "doubts": ["Some of these results are doubtful; see the notes after them."], "values": [{"quantity": "energy of the saddle, from the layer and the gas apart", "eV": {"r²SCAN+rVV10": 1.36, "optB88-vdW": 1.35, "rev-vdW-DF2": 1.6}, "agreement": "The slab's 3 methods with dispersion agree on the sign, and span 0.25 eV, or 18% of r²SCAN+rVV10's value."}, {"quantity": "barrier, from the bound precursor to the saddle", "eV": {"r²SCAN+rVV10": 2.17, "optB88-vdW": 2.35, "rev-vdW-DF2": 2.27}, "agreement": "The slab's 3 methods with dispersion span 0.18 eV, or 8% of r²SCAN+rVV10's value."}, {"quantity": "that top less the same reaction's on the clean face, each from its own reactants apart, in its own cell and at its own best site, which needn't be the same one", "eV": {"r²SCAN+rVV10": 3.69, "optB88-vdW": 2.92, "rev-vdW-DF2": 3.33}, "agreement": "The slab's 3 methods with dispersion agree on the sign, and span 0.77 eV, or 21% of r²SCAN+rVV10's value."}, {"quantity": "reaction energy with all the products on the surface, from the layer and the gas apart", "eV": {"r²SCAN+rVV10": 0.42, "optB88-vdW": 0.39, "rev-vdW-DF2": 0.66}, "agreement": "The slab's 3 methods with dispersion agree on the sign, and span 0.27 eV, or 64% of r²SCAN+rVV10's value."}], "states": [{"state": "the reaction's top", "energy_eV": 1.36, "lengths_Å": {"C179–H184": 1.86, "H184–Ru86": 2.0, "C179–Ru82": 3.28}, "height_of_its_Hf_above_the_undisturbed_layer's_highest_heavy_atom_Å": 1.3, "bonded_neighbours_Å": {"Ru82": "H184 1.99, 9 Ru at 2.56 to 2.75", "Ru86": "H184 2.00, 9 Ru at 2.57 to 2.73", "C179": "H185 1.08, H186 1.08, C178 1.43", "H184": "Ru82 1.99, Ru86 2.00"}, "bader_charges_e": {"Ru82": 0.02, "Ru86": 0.03, "C179": -0.08, "H184": -0.16}, "moments_muB": {"cell": 0.56, "Ru82": 0.02, "Ru86": 0.05, "C179": 0.23, "H184": 0.0}, "work_function_eV": 2.93, "dipole_e_Å": 1.91}, {"state": "the products on the surface", "energy_eV": 0.42, "lengths_Å": {"C179–H184": 3.91, "H184–Ru86": 1.89, "C179–Ru82": 5.34}, "height_of_its_Hf_above_the_undisturbed_layer's_highest_heavy_atom_Å": 2.3, "bonded_neighbours_Å": {"Ru82": "H184 1.91, 9 Ru at 2.57 to 2.73", "Ru86": "H184 1.89, 9 Ru at 2.56 to 2.72", "C179": "H186 1.08, H185 1.08, C178 1.41", "H184": "Ru86 1.89, Ru81 1.89, Ru82 1.91"}, "bader_charges_e": {"Ru82": 0.03, "Ru86": 0.04, "C179": -0.07, "H184": -0.3}, "moments_muB": {"cell": -0.93, "Ru82": 0.0, "Ru86": 0.0, "C179": -0.49, "H184": 0.0}, "work_function_eV": 2.87, "dipole_e_Å": 1.98}], "positions_Å": {"the reaction's top": "Ru82 8.12 3.14 12.33; Ru86 9.42 5.42 12.34; Hf176 7.44 4.23 19.12; C177 9.11 5.30 17.52; C178 8.79 4.10 16.80; C179 8.20 4.01 15.50; C180 9.15 3.03 17.68; C181 9.81 3.55 18.82; C182 9.80 4.96 18.71; H183 8.96 6.29 17.14; H184 8.99 4.15 13.82; H185 7.59 4.84 15.17; H186 7.83 3.04 15.21; H187 8.97 1.98 17.49; H188 10.23 2.98 19.63; H189 10.22 5.66 19.42; C190 5.67 5.09 20.74; C191 6.88 5.15 21.48; C192 7.15 4.48 22.78; C193 7.72 6.08 20.82; C194 7.02 6.60 19.70; C195 5.75 5.99 19.66; H196 4.83 4.44 20.97; H197 6.76 5.09 23.60; H198 8.22 4.35 22.95; H199 6.67 3.50 22.84; H200 8.70 6.36 21.15; H201 7.39 7.33 19.00; H202 5.00 6.15 18.90; C203 7.61 2.42 20.46; H204 6.63 2.18 20.87; H205 7.93 1.57 19.84; H206 8.31 2.48 21.30; C207 4.64 3.09 18.38; O208 5.97 3.42 18.11; H209 4.56 2.46 19.28; H210 4.21 2.52 17.55; H211 4.02 3.98 18.53"}, "notes_on_the_results": {"doubts": ["Its product has a HfC₁₄H₁₉O with no bond to the face or the layer. Whether that would stay wasn't calculated."]}}, {"sort": "scission of its Hf–Me bond", "equation": "Hf(MeCp)₂Me(OMe) → Hf(MeCp)₂(OMe)* + Me*", "outcome": "DFT converged a saddle. On the way in between the inhibitors, the potential found no hump that lay above both its own top of the reaction and a level 1.1 eV under the gas.", "doubts": ["Some of these results are doubtful; see the notes after them."], "values": [{"quantity": "energy of the saddle, from the layer and the gas apart", "eV": {"r²SCAN+rVV10": 1.44, "optB88-vdW": 1.27, "rev-vdW-DF2": 1.59}, "agreement": "The slab's 3 methods with dispersion agree on the sign, and span 0.32 eV, or 22% of r²SCAN+rVV10's value."}, {"quantity": "barrier, from the bound precursor to the saddle", "eV": {"r²SCAN+rVV10": 2.25, "optB88-vdW": 2.27, "rev-vdW-DF2": 2.26}, "agreement": "The slab's 3 methods with dispersion span 0.02 eV, or 1% of r²SCAN+rVV10's value."}, {"quantity": "reaction energy with all the products on the surface, from the layer and the gas apart", "eV": {"r²SCAN+rVV10": 0.24, "optB88-vdW": 0.28, "rev-vdW-DF2": 0.46}, "agreement": "The slab's 3 methods with dispersion agree on the sign, and span 0.22 eV, or 92% of r²SCAN+rVV10's value."}], "states": [{"state": "the reaction's top", "energy_eV": 1.44, "lengths_Å": {"Hf176–C203": 3.25, "C203–Ru76": 2.46}, "height_of_its_Hf_above_the_undisturbed_layer's_highest_heavy_atom_Å": 0.4, "bonded_neighbours_Å": {"Ru76": "C203 2.46, 9 Ru at 2.65 to 2.73", "Hf176": "O208 1.94, 10 C at 2.47 to 2.53", "C203": "H204 1.08, H205 1.08, H206 1.09, Ru76 2.46"}, "bader_charges_e": {"Ru76": 0.06, "Hf176": 2.16, "C203": -0.4}, "moments_muB": {"cell": -0.35, "Ru76": -0.06, "Hf176": -0.17, "C203": 0.02}, "work_function_eV": 2.1, "dipole_e_Å": 2.64}, {"state": "the products on the surface", "energy_eV": 0.24, "lengths_Å": {"Hf176–C203": 6.49, "C203–Ru76": 2.25}, "height_of_its_Hf_above_the_undisturbed_layer's_highest_heavy_atom_Å": 2.2, "bonded_neighbours_Å": {"Ru76": "C203 2.25, 9 Ru at 2.58 to 2.73", "Hf176": "O208 1.94, 10 C at 2.46 to 2.53", "C203": "H206 1.10, H204 1.12, H205 1.12, Ru76 2.25, Ru97 2.26, Ru96 2.31"}, "bader_charges_e": {"Ru76": 0.07, "Hf176": 1.92, "C203": -0.44}, "moments_muB": {"cell": 1.0, "Ru76": 0.0, "Hf176": 0.68, "C203": 0.0}, "work_function_eV": 2.84, "dipole_e_Å": 2.01}], "notes_on_the_results": {"doubts": ["Its saddle wasn't followed down to the reactants and the products.", "Its product has a HfC₁₃H₁₇O with no bond to the face or the layer. Whether that would stay wasn't calculated."]}}, {"sort": "an attack at the O that anchors the inhibitor, with a ligand going to the face's Ru", "equation": "[C₆H₁₅O₃Si]* + Hf(MeCp)₂Me(OMe) → Me* + [C₆H₁₅O₃Si]Hf(MeCp)₂(OMe)*", "outcome": "DFT converged a saddle, which in the learned potential leads from the whole precursor to the products. On the way in between the inhibitors, the potential found no hump that lay above both its own top of the reaction and a level 1.1 eV under the gas.", "values": [{"quantity": "energy of the saddle, from the layer and the gas apart", "eV": {"r²SCAN+rVV10": 1.38, "optB88-vdW": 1.21, "rev-vdW-DF2": 1.59}, "agreement": "The slab's 3 methods with dispersion agree on the sign, and span 0.38 eV, or 28% of r²SCAN+rVV10's value."}, {"quantity": "barrier, from the bound precursor to the saddle", "eV": {"r²SCAN+rVV10": 2.2, "optB88-vdW": 2.21, "rev-vdW-DF2": 2.27}, "agreement": "The slab's 3 methods with dispersion span 0.07 eV, or 3% of r²SCAN+rVV10's value."}, {"quantity": "reaction energy with all the products on the surface, from the layer and the gas apart", "eV": {"r²SCAN+rVV10": -0.13, "optB88-vdW": -0.16, "rev-vdW-DF2": 0.07}, "agreement": "The slab's 3 methods with dispersion disagree on the sign, and span 0.23 eV, or 177% of r²SCAN+rVV10's value."}], "states": [{"state": "the reaction's top", "energy_eV": 1.38, "lengths_Å": {"Hf176–O147": 3.18, "Hf176–C203": 3.24, "C203–Ru84": 2.28}, "height_of_its_Hf_above_the_undisturbed_layer's_highest_heavy_atom_Å": 0.0, "bonded_neighbours_Å": {"Ru84": "C203 2.28, 9 Ru at 2.63 to 2.75", "O147": "C146 1.42, Si126 1.65", "Hf176": "O208 1.92, 10 C at 2.44 to 2.58", "C203": "H205 1.09, H204 1.09, H206 1.09, Ru84 2.28"}, "bader_charges_e": {"Ru84": 0.08, "O147": -1.43, "Hf176": 2.24, "C203": -0.33}, "work_function_eV": 2.13, "dipole_e_Å": 2.62}, {"state": "the products on the surface", "energy_eV": -0.13, "lengths_Å": {"Hf176–O147": 2.41, "Hf176–C203": 6.06, "C203–Ru84": 2.29}, "height_of_its_Hf_above_the_undisturbed_layer's_highest_heavy_atom_Å": 0.9, "bonded_neighbours_Å": {"Ru84": "C203 2.29, 9 Ru at 2.59 to 2.72", "O147": "C146 1.44, Si126 1.68, Hf176 2.41", "Hf176": "O208 1.96, O137 2.26, O147 2.41, 10 C at 2.50 to 2.61", "C203": "H204 1.11, H206 1.11, H205 1.11, Ru79 2.28, Ru84 2.29, Ru80 2.31"}, "bader_charges_e": {"Ru84": 0.04, "O147": -1.42, "Hf176": 2.4, "C203": -0.4}, "work_function_eV": 1.79, "dipole_e_Å": 2.93}], "notes_on_the_results": {"doubts": ["The search took the layer to a lower form. Relaxed alone in r²SCAN+rVV10, it lies 0.06 eV lower for the products on the surface, and that energy counts from it. No barrier to the layer's change was calculated."]}}], "rates": {"celsius": [150, 250, 350], "gas_pressure_Pa": 10, "log10_collisions_with_a_site_per_second": [4.1, 4.1, 4.0], "the_whole_molecule": {"vibrations": "estimated", "entropy_of_adsorption_J_per_mol_K_at_250_C_and_1_bar": -209, "desorption": {"log10_prefactor_per_second_at_250_C": 18.8, "arrhenius_activation_energy_eV_at_250_C": {"r²SCAN+rVV10": 0.7, "optB88-vdW": 0.89}, "log10_rate_constant_per_second": {"r²SCAN+rVV10": [10.4, 12.0, 13.1], "rev-vdW-DF2": [12.0, "at once", "at once"], "optB88-vdW": [8.2, 10.2, 11.6], "spread": [3.8, null, null]}}, "log10_share_of_sites_taken_if_it_did_not_react": {"r²SCAN+rVV10": [-6.3, -8.0, -9.1], "rev-vdW-DF2": [-7.9, -9.3, -10.2], "optB88-vdW": [-4.0, -6.1, -7.5], "spread": [3.9, 3.2, 2.7]}}, "reactions": [{"equation": "Hf(MeCp)₂Me(OMe) → C₁₄H₁₉HfO* + H*, by C–H scission", "note": "By r²SCAN+rVV10 at 150 °C its H could return within a second, so its rate holds only if that H is carried off.", "vibrations": "estimated", "over_its_transition_state_from_the_bound_molecule": {"log10_prefactor_per_second_at_250_C": 10.9, "arrhenius_activation_energy_eV_at_250_C": {"r²SCAN+rVV10": 1.99, "rev-vdW-DF2": 2.09, "optB88-vdW": 2.16}, "log10_rate_constant_per_second": {"r²SCAN+rVV10": [-12.8, -8.3, -5.2], "rev-vdW-DF2": [-14.0, -9.2, -6.0], "optB88-vdW": [-14.9, -9.9, -6.6], "spread": [2.1, 1.6, 1.4]}}, "log10_reverse_rate_constant_per_second": {"r²SCAN+rVV10": [0.8, 2.9, 4.4], "rev-vdW-DF2": [0.9, 3.0, 4.4], "optB88-vdW": [0.7, 2.8, 4.3], "spread": [0.2, 0.2, 0.1]}, "log10_chance_that_a_colliding_molecule_reacts_before_it_leaves": {"r²SCAN+rVV10": [-23.2, -20.3, -18.3], "rev-vdW-DF2": [-26.0, -22.6, -20.2], "optB88-vdW": [-23.0, -20.1, -18.2], "spread": [3.0, 2.5, 2.0]}, "log10_rate_per_site_per_second_if_it_were_the_only_reaction": {"r²SCAN+rVV10": [-19.1, -16.2, -14.2], "rev-vdW-DF2": [-21.9, -18.5, -16.2], "optB88-vdW": [-18.9, -16.1, -14.1], "spread": [3.0, 2.4, 2.1]}}, {"equation": "Hf(MeCp)₂Me(OMe) → Hf(MeCp)₂(OMe)* + Me*", "note": "By r²SCAN+rVV10 at 250 °C its product mostly falls back, so its rate rests on the assumed further step, and would be higher if that is quicker.", "vibrations": "estimated", "over_its_transition_state_from_the_bound_molecule": {"log10_prefactor_per_second_at_250_C": 11.0, "log10_rate_constant_per_second": {"r²SCAN+rVV10": [-14.9, -9.9, -6.6], "rev-vdW-DF2": [-15.0, -10.0, -6.6], "optB88-vdW": [-15.0, -10.1, -6.7], "spread": [0.1, 0.2, 0.1]}}, "log10_rate_per_site_per_second_if_it_were_the_only_reaction": {"r²SCAN+rVV10": [-21.2, -18.5, -18.0], "rev-vdW-DF2": [-22.9, -20.5, -19.8], "optB88-vdW": [-19.6, -18.7, -18.3], "spread": [3.3, 2.0, 1.8]}}, {"equation": "[C₆H₁₅O₃Si]* + Hf(MeCp)₂Me(OMe) → Me* + [C₆H₁₅O₃Si]Hf(MeCp)₂(OMe)*, where the inhibitor's group is in square brackets", "note": "By r²SCAN+rVV10 at 350 °C its product mostly falls back, so its rate rests on the assumed further step, and would be higher if that is quicker.", "vibrations": "estimated", "over_its_transition_state_from_the_bound_molecule": {"log10_prefactor_per_second_at_250_C": 10.3, "log10_rate_constant_per_second": {"r²SCAN+rVV10": [-14.9, -10.1, -6.8], "rev-vdW-DF2": [-15.8, -10.8, -7.4], "optB88-vdW": [-15.1, -10.2, -6.9], "spread": [0.9, 0.7, 0.6]}}, "log10_rate_per_site_per_second_if_it_were_the_only_reaction": {"r²SCAN+rVV10": [-21.2, -18.1, -17.1], "rev-vdW-DF2": [-23.7, -20.1, -18.8], "optB88-vdW": [-19.1, -16.8, -16.8], "spread": [4.6, 3.3, 2.0]}}]}}, "on_the_layer_with_one_molecule_missing": {"the_layer_alone": {"room_above_the_roomiest_site_Å": 4.0, "work_function_eV": 3.21, "dipole_e_Å": 1.7}, "binding": {"value": {"quantity": "adsorption energy of the whole precursor, which is negative where it binds", "eV": {"r²SCAN+rVV10": -1.73, "optB88-vdW": -1.59, "rev-vdW-DF2": -1.41}, "agreement": "The slab's 3 methods with dispersion agree on the sign, and span 0.32 eV, or 18% of r²SCAN+rVV10's value."}, "held_by": "bonding of its C to the face's Ru", "shortest_distances_Å": {"its C to the face's Ru": 2.25}, "height_of_its_Hf_above_the_undisturbed_layer's_highest_heavy_atom_Å": -0.8, "bader_charge_of_the_bound_molecule_e": -0.22}, "reactions": [{"sort": "scission of one of its C–H bonds", "equation": "Hf(MeCp)₂Me(OMe) → C₁₄H₁₉HfO* + H*, by C–H scission", "outcome": "DFT converged a saddle. On the way in between the inhibitors, the potential found no hump that lay above both its own top of the reaction and a level 1.1 eV under the gas.", "doubts": ["Some of these results are doubtful; see the notes after them."], "values": [{"quantity": "energy of the saddle, from the layer and the gas apart", "eV": {"r²SCAN+rVV10": -0.98, "optB88-vdW": -0.47, "rev-vdW-DF2": -0.45}, "agreement": "The slab's 3 methods with dispersion agree on the sign, and span 0.53 eV, or 54% of r²SCAN+rVV10's value."}, {"quantity": "barrier, from the bound precursor to the saddle", "eV": {"r²SCAN+rVV10": 0.76, "optB88-vdW": 1.13, "rev-vdW-DF2": 0.96}, "agreement": "The slab's 3 methods with dispersion span 0.37 eV, or 49% of r²SCAN+rVV10's value."}, {"quantity": "that top less the same reaction's on the clean face, each from its own reactants apart, in its own cell and at its own best site, which needn't be the same one", "eV": {"r²SCAN+rVV10": 1.35, "optB88-vdW": 1.11, "rev-vdW-DF2": 1.28}, "agreement": "The slab's 3 methods with dispersion agree on the sign, and span 0.24 eV, or 18% of r²SCAN+rVV10's value."}, {"quantity": "reaction energy with all the products on the surface, from the layer and the gas apart", "eV": {"r²SCAN+rVV10": -2.02, "optB88-vdW": -1.56, "rev-vdW-DF2": -1.48}, "agreement": "The slab's 3 methods with dispersion agree on the sign, and span 0.54 eV, or 27% of r²SCAN+rVV10's value."}], "states": [{"state": "the reaction's top", "energy_eV": -0.98, "lengths_Å": {"C178–H180": 1.48, "H180–Ru87": 1.65, "C178–Ru92": 2.09}, "height_of_its_Hf_above_the_undisturbed_layer's_highest_heavy_atom_Å": -2.5, "bonded_neighbours_Å": {"Ru87": "H180 1.65, C178 2.14, 9 Ru at 2.60 to 2.75", "Ru92": "C178 2.09, 9 Ru at 2.67 to 2.76, Hf151 2.80", "C178": "H181 1.11, H179 1.25, Ru92 2.09, Ru87 2.14, Ru88 2.17, Hf151 2.79", "H180": "Ru87 1.65"}, "bader_charges_e": {"Ru87": 0.08, "Ru92": -0.14, "C178": -0.49, "H180": -0.06}, "work_function_eV": 2.64, "dipole_e_Å": 2.17}, {"state": "the products on the surface", "energy_eV": -2.02, "lengths_Å": {"C178–H180": 3.28, "H180–Ru87": 1.89, "C178–Ru92": 2.08}, "height_of_its_Hf_above_the_undisturbed_layer's_highest_heavy_atom_Å": -2.3, "bonded_neighbours_Å": {"Ru87": "H180 1.89, H181 1.92, C178 2.29, 9 Ru at 2.60 to 2.73", "Ru92": "C178 2.08, 9 Ru at 2.63 to 2.74, Hf151 2.99", "C178": "H179 1.14, H181 1.14, Ru92 2.08, Ru88 2.27, Ru87 2.29, Hf151 2.35", "H180": "Ru82 1.88, Ru87 1.89, Ru86 1.89"}, "bader_charges_e": {"Ru87": 0.15, "Ru92": -0.04, "C178": -0.76, "H180": -0.3}, "work_function_eV": 2.71, "dipole_e_Å": 2.12}], "positions_Å": {"the reaction's top": "Ru87 6.75 5.42 12.35; Ru88 4.00 5.45 12.33; Ru91 8.13 7.79 12.37; Ru92 5.39 7.78 12.48; Ru96 6.72 10.17 12.39; Hf151 6.11 8.58 15.07; C152 7.96 8.64 16.92; C153 8.66 8.81 15.71; C154 9.49 9.99 15.37; C155 8.45 7.64 14.93; C156 7.73 6.71 15.73; C157 7.40 7.33 16.94; H158 7.90 9.37 17.71; H159 9.49 10.73 16.17; H160 9.12 10.51 14.46; H161 10.53 9.70 15.16; H162 9.08 7.32 14.07; H163 7.52 5.69 15.44; H164 6.85 6.88 17.75; C165 4.33 7.83 16.74; C166 4.81 9.03 17.34; C167 5.35 9.19 18.72; C168 4.52 10.08 16.45; C169 3.83 9.56 15.33; C170 3.69 8.17 15.52; H171 4.37 6.85 17.18; H172 4.52 9.25 19.43; H173 5.92 10.12 18.82; H174 5.99 8.36 19.03; H175 4.76 11.12 16.61; H176 3.43 10.15 14.51; H177 3.19 7.48 14.85; C178 5.40 6.18 13.82; H179 4.37 5.51 14.04; H180 6.46 5.16 13.95; H181 5.52 6.28 14.93; C182 6.82 11.70 15.12; O183 6.71 10.43 14.55; H184 5.92 12.30 14.94; H185 7.67 12.23 14.67; H186 7.00 11.63 16.21"}, "notes_on_the_results": {"doubts": ["Its saddle wasn't followed down to the reactants and the products.", "Bonds that the equation doesn't show have changed in the reaction's top (Hf151–C178 parted), and its energy includes that."]}}], "not_searched": ["No further reaction was searched, since in the learned potential the precursor reacts freely with the face itself."], "rates": {"celsius": [150, 250, 350], "gas_pressure_Pa": 10, "log10_collisions_with_a_site_per_second": [4.1, 4.1, 4.0], "the_whole_molecule": {"vibrations": "estimated", "entropy_of_adsorption_J_per_mol_K_at_250_C_and_1_bar": -235, "desorption": {"log10_prefactor_per_second_at_250_C": 20.1, "arrhenius_activation_energy_eV_at_250_C": {"r²SCAN+rVV10": 1.69, "rev-vdW-DF2": 1.36, "optB88-vdW": 1.55}, "log10_rate_constant_per_second": {"r²SCAN+rVV10": [0.0, 3.9, 6.5], "rev-vdW-DF2": [3.9, 7.0, 9.1], "optB88-vdW": [1.7, 5.2, 7.6], "spread": [3.9, 3.1, 2.6]}}, "log10_share_of_sites_taken_if_it_did_not_react": {"r²SCAN+rVV10": [0.0, -0.2, -2.5], "rev-vdW-DF2": [-0.2, -3.0, -5.1], "optB88-vdW": [0.0, -1.2, -3.6], "spread": [0.2, 2.8, 2.6]}}, "reactions": [{"equation": "Hf(MeCp)₂Me(OMe) → C₁₄H₁₉HfO* + H*, by C–H scission", "note": "By r²SCAN+rVV10 at 150 °C its H could return within a second, so its rate holds only if that H is carried off.", "vibrations": "estimated", "over_its_transition_state_from_the_bound_molecule": {"log10_prefactor_per_second_at_250_C": 10.9, "arrhenius_activation_energy_eV_at_250_C": {"r²SCAN+rVV10": 0.56, "rev-vdW-DF2": 0.77, "optB88-vdW": 0.94}, "log10_rate_constant_per_second": {"r²SCAN+rVV10": [4.2, 5.4, 6.3], "rev-vdW-DF2": [1.7, 3.5, 4.6], "optB88-vdW": [-0.3, 1.9, 3.3], "spread": [4.5, 3.5, 3.0]}}, "log10_reverse_rate_constant_per_second": {"r²SCAN+rVV10": [1.4, 3.6, 5.0], "rev-vdW-DF2": [1.5, 3.6, 5.0], "optB88-vdW": [0.8, 3.0, 4.6], "spread": [0.7, 0.6, 0.4]}, "log10_chance_that_a_colliding_molecule_reacts_before_it_leaves": {"r²SCAN+rVV10": [0.0, 0.0, -0.4], "rev-vdW-DF2": [-2.2, -3.6, -4.5], "optB88-vdW": [-1.9, -3.4, -4.3], "spread": [2.2, 3.6, 4.1]}, "log10_rate_per_site_per_second": {"r²SCAN+rVV10": [3.8, 4.0, 3.6], "rev-vdW-DF2": [1.5, 0.5, -0.4], "optB88-vdW": [-0.3, 0.7, -0.3], "spread": [4.1, 3.5, 4.0]}}]}}, "run_times": ["annealing of the layer with the learned potential PET-MAD and D3(BJ), 2 runs (150 to 175 atoms): 318 to 450 s each on 16 vCPUs (AMD EPYC, Intel Xeon).", "search for the precursor's poses on the layer with the learned potential PET-MAD and D3(BJ), 2 runs (186 to 211 atoms): 1,059 to 1,600 s each on 16 vCPUs (AMD EPYC).", "search for the precursor's reaction in the layer with the learned potential PET-MAD and D3(BJ), 4 runs (186 to 211 atoms): 3,532 to 4,462 s each on 16 vCPUs (AMD EPYC).", "r²SCAN+rVV10 relaxation of a molecule in the DFT code, with the learned potential PET-MAD choosing the steps (36 atoms): 74 s on 16 vCPUs (AMD EPYC).", "r²SCAN+rVV10 single point of a molecule in the DFT code, with a search for lower electronic states (36 atoms): 57 s on 16 vCPUs (AMD EPYC).", "r²SCAN+rVV10 relaxation, with the learned potential PET-MAD choosing the steps, 22 runs (150 to 211 atoms): 123 to 2,895 s each on 16 vCPUs (AMD EPYC, Intel Xeon).", "anneals by molecular dynamics, and relaxations with a learned potential, and not DFT, 10 runs (186 to 211 atoms): 123 to 224 s each on one shared H100.", "a run of the DFT code that needed more memory, 7 runs (150 to 211 atoms): 799 to 2,630 s each on 16 vCPUs (AMD EPYC, Intel Xeon).", "r²SCAN+rVV10 single point, with a search for lower electronic states, 8 runs (211 atoms): 1,128 to 2,584 s each on 32 vCPUs (AMD EPYC, Intel Xeon).", "r²SCAN+rVV10 single point, with a search for lower electronic states, 8 runs (150 to 211 atoms): 2,011 to 6,089 s each on 16 vCPUs (AMD EPYC, Intel Xeon).", "r²SCAN+rVV10 search for a saddle in the DFT code, with the learned potential PET-MAD choosing the steps, 7 runs (186 to 211 atoms): 521 to 4,276 s each on 16 vCPUs (AMD EPYC, Intel Xeon).", "r²SCAN+rVV10 relaxation, with the learned potential PET-MAD choosing the steps, 2 runs (211 atoms): 742 to 1,627 s each on 32 vCPUs (AMD EPYC, Intel Xeon).", "rev-vdW-DF2 single point, with a search for lower electronic states, 10 runs (150 to 211 atoms): 891 to 3,516 s each on 16 vCPUs (AMD EPYC, Intel Xeon).", "optB88-vdW single point, with a search for lower electronic states, 9 runs (175 to 211 atoms): 741 to 1,519 s each on 16 vCPUs (AMD EPYC).", "rev-vdW-DF2 single point of a molecule in the DFT code, with a search for lower electronic states (36 atoms): 27 s on 16 vCPUs (AMD EPYC).", "optB88-vdW single point of a molecule in the DFT code, with a search for lower electronic states (36 atoms): 40 s on 16 vCPUs (Intel Xeon).", "rev-vdW-DF2 single point, with a search for lower electronic states, 4 runs (211 atoms): 1,372 to 1,736 s each on 32 vCPUs (Intel Xeon).", "optB88-vdW single point, with a search for lower electronic states, 5 runs (150 to 211 atoms): 479 to 1,877 s each on 32 vCPUs (AMD EPYC, Intel Xeon)."]}